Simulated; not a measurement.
{"formula": "KTiPSe5", "space_group": "C2/m", "property": "orbital make-up of the electronic states", "method": {"name": "r²SCAN+rVV10, with Löwdin's projections of the states", "program": "our DFT code", "known_error": "In our tests on 61 crystals, our DFT code and VASP agreed within 0.05 eV on a centre and 1 point on a share nine times in ten, but another choice of orbitals often changes a share by 10 to 60% of itself, and typically moves a centre by 0.1 eV, or by 0.3 for an early metal's d and 0.7 for a metal's p."}, "notes": ["Our DFT code projects the states on free atoms' orbitals, made orthogonal by Löwdin's method, and our own script averages over energy, so counts and shares are approximate.", "A shell's centre is the mean energy of the middle 80% of its filled states, over all its element's atoms, and its marks are the means around their 10% and 90% points. Its count includes its share of the bonds, so a formally empty shell has one too.", "Energies are from the valence-band top, and states are counted down to −17 eV. A shell may have gaps between its marks, so its centre is a mean and needn't be a level. Weight in a distant band can pull a mark far out, and the centre too.", "The shares of the highest filled and the lowest empty state are means over any states that are degenerate with them. Those within 0.3 eV can differ, since a flatter band nearby can outweigh that state.", "The rest of the states lies in shells that aren't named, such as most elements' outer s, or in no orbital, as between the atoms. Most metals' empty p shells aren't projected on, so their neighbours' counts and shares take in part of that weight.", "These states are calculated without spin–orbit coupling, which would split Se 4p."], "caution": "The crystal's structure or ground state is in some doubt; see the notes after the results.", "values": {"filled_shells": {"K 3p": {"electrons_per_atom": 6.0, "centre_eV": -13.21, "lower_mark_eV": -13.3, "upper_mark_eV": -12.9}, "Ti 3d": {"electrons_per_atom": 2.6, "centre_eV": -2.08, "lower_mark_eV": -6.3, "upper_mark_eV": -0.7}, "P 3p": {"electrons_per_atom": 3.0, "centre_eV": null, "lower_mark_eV": null, "upper_mark_eV": -3.5}, "Se 4p": {"electrons_per_atom": 4.5, "centre_eV": -2.1, "lower_mark_eV": -5.1, "upper_mark_eV": -0.5}}, "shares_within_0.3_eV_of_the_valence_band_top_percent": {"Se 4p": 91, "Ti 3d": 6, "P 3p": 1, "the rest": 2}, "shares_within_0.3_eV_of_the_conduction_band_bottom_percent": {"Ti 3d": 82, "Se 4p": 13, "the rest": 4}, "shares_of_the_highest_filled_state_percent": {"Se 4p": 92, "Ti 3d": 6, "the rest": 2}, "shares_of_the_lowest_empty_state_percent": {"Ti 3d": 85, "Se 4p": 9, "P 3p": 1, "the rest": 5}}, "structure": {"cell": {"a": 18.388, "b": 7.361, "c": 6.582, "beta": 98.51}, "sites": [["K", "4i", 0.229, 0, 0.2269], ["Ti", "4g", 0, 0.2243, 0], ["P", "4i", 0.3631, 0, 0.7822], ["Se", "4i", 0.0622, 0, 0.8162], ["Se", "4i", 0.2447, 0, 0.7362], ["Se", "4i", 0.4143, 0, 0.1137], ["Se", "8j", 0.0861, 0.2591, 0.3412]], "relaxed_in": "r²SCAN+rVV10", "starting_structure": "a calculated one from the Materials Project"}, "ground_state": {"method": "r²SCAN+rVV10", "program": "our DFT code", "energy_above_hull_meV_per_atom": 0, "magnetic_order": "none"}, "notes_on_the_results": {"notes": ["Part of P 3p lies far down, among the s bands, which pull its lower mark down to −12.8 eV, and can pull its centre too, which comes out at −6.52 eV, so neither is given as a value.", "The highest energy at which K 3p holds most of the states is −13.15 eV, and the next band begins 0.15 eV above that.", "The remaining notes are on the crystal's structure and ground state.", "At its size, the gap in r²SCAN+rVV10 is typically 20 to 40% too narrow, by our tests, and can be under half the real one."]}, "run_times": {"this_property": ["Our DFT code, r²SCAN+rVV10 single point with density of states (16 atoms, 4×4×4 k-mesh, 576-point k-mesh for the density of states): 58 s on 16 vCPUs (AMD EPYC)."]}}